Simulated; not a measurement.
{"formula": "W2CoB2", "space_group": "Immm", "property": "electron–phonon coupling and superconductivity", "method": {"name": "Harmonic phonons and their coupling to the electrons by linear response in PBEsol, with spin–orbit coupling, and then the isotropic Eliashberg equations, with an assumed μ* of 0.13, the conventional value (arXiv:cond-mat/9604124), which we take at the phonons' root mean square energy", "program": "dft", "known_error": "In our tests on 11 heavy superconductors it gave 0.4 to 3.4 times the measured transition temperatures, and typically 0.8 times."}, "notes": ["The mesh of phonons stands for a supercell 11 Å wide. The electrons' smearing of 0.4 eV, with which the phonons were calculated, can hide a weak charge-density wave. For the sums over the Fermi surface, the phonons and their coupling were interpolated onto a much denser mesh.", "The anisotropic transition temperature is from equations that let the gap vary over the Fermi surface, and follow the density of states away from the Fermi level.", "A transition temperature of zero means that none was found down to 0.1 K.", "It's in PBEsol since we don't run r²SCAN's linear response with spin–orbit coupling."], "caution": "Some of these results are doubtful; see the notes after them.", "structure": {"cell": {"a": 3.167, "b": 4.54, "c": 7.067}, "sites": [["W", "4i", 0, 0, 0.2988], ["Co", "2b", 0, 0.5, 0.5], ["B", "4g", 0, 0.2931, 0]], "relaxed_in": "r²SCAN", "starting_structure": "a measured one from the Crystallography Open Database"}, "values": {"electron_phonon_coupling_lambda": 0.31, "lambda_by_the_element_that_moves": {"W": 0.16, "Co": 0.08, "B": 0.07}, "three_lowest_branches_share_of_lambda_percent": 23, "most_strongly_coupled_share_of_the_zone_that_gives_half_of_lambda_percent": 44, "superconducting_temperature_K": 0.0, "superconducting_temperature_at_other_mu_star_K": {"0.10": 0.22, "0.16": 0}, "superconducting_temperature_anisotropic_K": 0.1, "sommerfeld_coefficient_with_phonon_enhancement_mJ_per_K2_per_mol_of_formula_units": 8.0, "states_of_both_spins_at_fermi_level_per_eV_per_atom": 0.52, "plasma_energy_eV": 4.1, "root_mean_square_fermi_speed_1e6_m_per_s": 0.35, "coupling_weighted_logarithmic_mean_phonon_energy_meV": 29, "coupling_weighted_root_mean_square_phonon_energy_meV": 40, "lambda_times_mean_square_phonon_energy_meV2": 500, "phonon_energy_below_which_half_of_lambda_lies_meV": 25, "highest_phonon_energy_meV": 86}, "ground_state": {"method": "r²SCAN", "program": "dft", "energy_above_hull_meV_per_atom": 0, "magnetic_order": "none"}, "notes_on_the_results": {"notes": ["The values aren't for the structure given, but for the one to which it relaxes again in PBEsol without spin–orbit coupling, where its volume is 0.8% smaller.", "The density of states is averaged over much less than 0.1 eV, and a mean over that range differs from it.", "With an eighth of the points on the mesh for the Fermi surface, λ comes out 2% lower. The full mesh's density of states is within 3% of the converged one. The phonons' own mesh wasn't refined."]}, "run_times": {"this_property": ["PBEsol single point, 2 runs (5 atoms): 3 s (192 k-points) and 7 s (1,728 k-points) on 4 vCPUs.", "PBEsol relaxation (5 atoms, 768 k-points, 6 steps): 10 s on 4 vCPUs (Intel Xeon 6975P-C).", "PBEsol+SOC DFPT electron–phonon coupling with its ground state, Boltzmann resistivity and Eliashberg equations (5 atoms, 864 k-points, 32-point q-mesh, 16,384-point fine k- and q-mesh): 2.2 h on 60 vCPUs (Intel Xeon).", "Together these used 131 vCPU-hours."]}}